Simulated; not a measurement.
{"subject": "A step of wet etching: the In–As bond of In(OH)₂(H₂O)–AsH₂, attacked in water by OH⁻, with 2 further water molecules", "context": "The cluster is a free molecule that stands for one site of InAs, with no lattice to hold it. A metal starts with at most four neighbours here, fewer than it has in many solids, and so may react far more easily than its film. Its levels include its uptake of water, which is taken to be fast, so they aren't like for like with a nonmetal's. It can take up only the case's own few waters, which it shares with any second metal, so it may still have too few. The etchant is met in TMAH, KOH and ammonia baths. Clusters and etchants are crossed systematically, so this needn't be a workable etch, and one step's rate isn't a film's etch rate.", "cluster_smiles": "[OH][In:1]([OH])(<-[OH2])[AsH2:2]", "etchant_smiles": "[OH-:3]", "numbered_atoms": "1 is the centre, 2 leaves it, and 3 or an atom like it attacks. Protons on N, O, S and halogens are free to move, so the names are of the starting forms.", "total_charge": -1, "method": {"search": "A learned potential (OrbMol-v2), with a correction for the solvent that we fitted to DFT, searched at random for the complexes, intermediates and saddles, with protons passing directly or by way of the other molecules. It kept only paths on which the named etchant breaks the named bond, though a water may bind the centre too, and which leave the cluster's other bonds whole. So an attack by another of the molecules, on another bond or on a capping group may be faster. Most of that search ran on a quicker network that we taught to copy the potential, which then refined the lowest. A second search tried more of the waters on each metal, and other ways of sharing them and their protons, at the minima and saddles of the likelier paths, and a third did so again at those that then seemed to decide the barrier. DFT converged those that seemed clearly lower, and ωB97M-V chose among them. B3LYP-D4 binds each of a metal's ligands about 10 kJ/mol more weakly than ωB97M-V. That, and its liking for H₃O⁺, were then allowed for in choosing those forms, the paths and the side wells. All structures are closed shells, so no path by way of radicals, or of the solid's own electrons and holes, was searched.", "structures_and_vibrations": "B3LYP-D4 in PySCF, in a C-PCM continuum of water with SMD's radii (but at least 2 Å for metals), then converged the lowest candidates, followed each saddle downhill to both its ends by relaxations in short steps, and gave the vibrations, by differences of its forces. Its basis is def2-SVP on H to F, and def2-TZVP on heavier atoms without the main groups' f functions, with diffuse functions on N, chalcogens and halogens. Every structure, vibration and energy here is from DFT or beyond. ", "energies": "Final energies are single points by PySCF, in the def2-TZVPD basis with density fitting, in SMD's continuum of water at 25 °C, with SMD18's radii for Br and I and at least 2 Å for each metal. Elements past Kr have def2's scalar-relativistic core potentials, and there is no other relativity, no spin–orbit coupling and no counterpoise correction. The second continuum is C-PCM, with 1.2 times the van der Waals radii (1.32 Å for H, and at least 2.4 Å for metals) and no surface tensions. The values in a vacuum are on the same structures. There most ions with two or more negative charges don't bind their last electrons, which only the basis holds in. CCSD(T) is a composite estimate of its basis limit in a vacuum, with ωB97M-V's solvation energy added: Hartree–Fock in quadruple zeta, MP2's correlation extrapolated from triple and quadruple zeta (both by PySCF), and Psi4's DLPNO-CCSD(T) less its local MP2 in triple zeta, with its normal cut-offs, but for a tight one on pairs and looser ones on triples. The bases are jun-cc-pV(n+d)Z for H, B to F and Al to Cl, cc-pwCVnZ for the d block, and aug-cc-pwCVnZ less its highest diffuse shell for the heavier p block, with core potentials from Cu on. The d block's outer cores and the heavier p block's d shells are correlated, and other cores are frozen. On 14 small reactions of ours, the local approximation was 0.014 eV (0.6% of their mean size) from canonical CCSD(T) on average, and at most 0.04 eV (3%), and bound every complex a little too weakly.", "charges_and_bond_orders": "Charges, Wiberg's bond orders (both in intrinsic atomic orbitals) and frontier levels are ωB97M-V's in SMD. Atoms are numbered by their lines in that point's own structure, and angles are in degrees.", "free_energies": "A free energy adds to each method's energy the zero-point and thermal terms of a rigid rotor and harmonic oscillator, with Grimme's free-rotor entropy for soft modes, at 1 mol/L. Each state is the lowest arrangement that was found for it, with no symmetry number or entropy of conformers, so values are for one bond. Changes of conformer and of hydrogen bonds, the moves of protons away from an intermediate's centre or within the reactants' and products' complexes, and a metal's uptake of water are all taken to be fast.", "barriers_and_rates": "The barrier is the largest rise in free energy along the path, from the separate reactants, their complex, or any intermediate that is reached before that rise's top. B3LYP-D4, with estimated thermal terms, judges which minima off the path are so reached. But where such a minimum seemed deep enough to raise the barrier, and its way in lay within about 30 kJ/mol of that top, ωB97M-V at 25 °C settles it for all methods. Every method's barrier is along the path that is lowest by ωB97M-V, which needn't be its own lowest. Rates are Eyring's, with no tunnelling or recrossing. The continuum is that of pure water at 25 °C at every temperature, which is a rough stand-in for a hot or concentrated bath, and its own entropy is counted in the energy. Bringing molecules together costs a gas's entropy here, so a barrier from the separate reactants probably grows too fast with temperature, by roughly 15 kJ/mol in 100 K, and these rates give no reliable activation energy."}, "known_errors": "These calculations missed their check against measurements, in every method. On 31 measured rates of molecules in water, ωB97M-V's barriers are 13 kJ/mol (17%) off on average, which is over a hundredfold in rate. It orders 49 of 53 clearly different pairs of molecules' rates rightly, but its differences are about as far off as the measured ones are large. Against 19 etch rates of Si, Ge and their compounds, each taken as one site's barrier, it's 27 kJ/mol (30%) off, and orders only 16 of 21 clear pairs rightly, so it doesn't predict selectivities. Its 22 activation energies are 30 kJ/mol (51%) too low on average. No molecule tested an oxidation, fluoride's attack on Si, or any bond of Si or Ge but Si–O, and nothing tested HfO₂, ZrO₂, a low-k film or any III–V compound but AlN. For metals, ωB97M-V's barriers are 15 kJ/mol (29%) too low on average for eight exchanges on dissolved Al and Ga. Against nine etch rates of metals' oxides they are 44 (54%) too low, and order only 8 of 14 clear pairs rightly. Water's own path also runs in such a bath, so a barrier above water's doesn't mean that this etchant slows the step. In our own tests, three new searches in place of the one, with an earlier and less thorough way of following them up, moved 102 barriers by 4 kJ/mol (6%) on average, 13 of them by over 10, and by at most 26. Converging and vibrating the structures again in a triple-zeta basis on every atom moved 21 smaller cases' barriers by 1.2 kJ/mol (1.4%) on average, and by at most 4. The forces leave out the grid's response. Adding it, on a finer grid, moved 34 structures' free energies by 0.3 kJ/mol on average (0.4% of a typical barrier), and by at most 3.", "separate_reactants": {"about": "The zero of every level is the cluster alone at 1 mol/L, and the etchant together with its waters at 1 mol/L, each in the continuum. Its metal has taken up no more water there, so the other levels include any that it then binds.", "cluster": {"centre": "In2", "centre's_charge": 1.33, "centre's_neighbours": [{"atoms": "In2–As5", "group": "AsH₂, which leaves", "length_ang": 2.59, "bond_order": 0.94, "charge": -0.16}, {"atoms": "In2–O1", "group": "OH", "length_ang": 2.078, "bond_order": 0.55, "charge": -1.02, "hydrogen_bonds_accepted": 0, "angle_from_the_leaving_atom": 128}, {"atoms": "In2–O3", "group": "OH₂", "length_ang": 2.346, "bond_order": 0.23, "charge": -0.73, "hydrogen_bonds_accepted": 0, "angle_from_the_leaving_atom": 106}, {"atoms": "In2–O4", "group": "OH", "length_ang": 2.08, "bond_order": 0.55, "charge": -1.02, "hydrogen_bonds_accepted": 0, "angle_from_the_leaving_atom": 128}], "highest_filled_eV": -8.872, "lowest_empty_eV": 0.272}, "etchant_with_its_waters": {"molecules": "OH⁻ + 2 H₂O", "highest_filled_eV": -9.597}}, "mechanism": "hydrolysis, in which the metal's uptake of water isn't counted as a step of its own", "lowest_path_found": [{"point": "the reactants' complex", "molecules": "AsInH₅O₃⁻ + 3 H₂O", "free_energy_at_25_C_kJ_per_mol": {"ωB97M-V": -44.2, "PBE0-D3(BJ)": -46.8, "r²SCAN-D4": -49.1, "LC-ωPBE-D3(BJ)": -42.5, "ωB97M-V in C-PCM": -73.6}, "energy_without_thermal_terms_by_ωB97M-V_kJ_per_mol": -112.2, "centre": "In2", "centre's_charge": 1.3, "centre's_neighbours": [{"atoms": "In2–As5", "group": "AsH₂, which leaves", "length_ang": 2.606, "bond_order": 0.91, "charge": -0.2}, {"atoms": "In2–O1", "group": "OH", "length_ang": 2.122, "bond_order": 0.48, "charge": -0.97, "hydrogen_bonds_accepted": 1, "angle_from_the_leaving_atom": 117}, {"atoms": "In2–O3", "group": "OH", "length_ang": 2.12, "bond_order": 0.48, "charge": -0.96, "hydrogen_bonds_accepted": 1, "angle_from_the_leaving_atom": 117}, {"atoms": "In2–O8", "group": "OH", "length_ang": 2.115, "bond_order": 0.48, "charge": -0.97, "hydrogen_bonds_accepted": 1, "angle_from_the_leaving_atom": 123}], "imaginary_modes_counted_as_real_per_cm": ["30i"]}, {"point": "held point 1", "what": "No lower saddle was found for this part, in which In2–O6 forms and In2–As5 breaks. In its place this is the structure relaxed with In2–As5 held apart, from which DFT falls to the bonded side when it's let go.", "force_left_on_that_bond_eV_per_ang": 0.09, "free_energy_at_25_C_kJ_per_mol": {"ωB97M-V": 62.7, "PBE0-D3(BJ)": 61.6, "r²SCAN-D4": 56.9, "LC-ωPBE-D3(BJ)": 60.8, "ωB97M-V in C-PCM": 35.5}, "energy_without_thermal_terms_by_ωB97M-V_kJ_per_mol": 2.7, "centre": "In2", "centre's_charge": 1.6, "centre's_neighbours": [{"atoms": "In2–As5", "group": "AsH₂, which leaves", "length_ang": 4.207, "bond_order": 0.07, "charge": -0.66}, {"atoms": "In2–O1", "group": "OH", "length_ang": 2.047, "bond_order": 0.62, "charge": -0.99, "hydrogen_bonds_accepted": 0, "angle_from_the_leaving_atom": 158}, {"atoms": "In2–O3", "group": "OH", "length_ang": 2.057, "bond_order": 0.6, "charge": -1.0, "hydrogen_bonds_accepted": 0, "angle_from_the_leaving_atom": 75}, {"atoms": "In2–O4", "group": "OH", "length_ang": 2.075, "bond_order": 0.53, "charge": -0.95, "hydrogen_bonds_accepted": 1, "angle_from_the_leaving_atom": 79}, {"atoms": "In2–O6", "group": "OH₂", "length_ang": 2.195, "bond_order": 0.33, "charge": -0.77, "hydrogen_bonds_accepted": 0, "angle_from_the_leaving_atom": 51}]}, {"point": "intermediate 1", "what": "an intermediate with the bond broken, and no new group other than water on the metal", "molecules": "InH₇O₅ + AsH₂⁻ + H₂O", "free_energy_at_25_C_kJ_per_mol": {"ωB97M-V": 53.7, "PBE0-D3(BJ)": 60.6, "r²SCAN-D4": 48.3, "LC-ωPBE-D3(BJ)": 56.1, "ωB97M-V in C-PCM": 25.3}, "energy_without_thermal_terms_by_ωB97M-V_kJ_per_mol": -10.2, "centre": "In2", "centre's_charge": 1.57, "centre's_neighbours": [{"atoms": "In2–As5", "group": "AsH₂, which leaves", "length_ang": 4.281, "bond_order": 0.06, "charge": -0.65}, {"atoms": "In2–O1", "group": "OH", "length_ang": 2.072, "bond_order": 0.56, "charge": -1.02, "hydrogen_bonds_accepted": 0, "angle_from_the_leaving_atom": 72}, {"atoms": "In2–O3", "group": "OH", "length_ang": 2.089, "bond_order": 0.5, "charge": -0.96, "hydrogen_bonds_accepted": 1, "angle_from_the_leaving_atom": 64}, {"atoms": "In2–O4", "group": "OH₂", "length_ang": 2.307, "bond_order": 0.26, "charge": -0.75, "hydrogen_bonds_accepted": 0, "angle_from_the_leaving_atom": 49}, {"atoms": "In2–O6", "group": "OH", "length_ang": 2.063, "bond_order": 0.58, "charge": -1.01, "hydrogen_bonds_accepted": 0, "angle_from_the_leaving_atom": 138}, {"atoms": "In2–O8", "group": "OH₂", "length_ang": 2.345, "bond_order": 0.25, "charge": -0.75, "hydrogen_bonds_accepted": 0, "angle_from_the_leaving_atom": 132}]}, {"point": "saddle 1", "what": "Between the two ends of its descents, H11 moves from O4 to As5.", "unstable_mode_per_cm": "1248i", "that_mode_mostly_changes": ["O4–H11", "As5–H11"], "free_energy_at_25_C_kJ_per_mol": {"ωB97M-V": 67.5, "PBE0-D3(BJ)": 70.9, "r²SCAN-D4": 51.1, "LC-ωPBE-D3(BJ)": 66.7, "ωB97M-V in C-PCM": 36.4}, "energy_without_thermal_terms_by_ωB97M-V_kJ_per_mol": 14.5, "centre": "In2", "centre's_charge": 1.56, "centre's_neighbours": [{"atoms": "In2–As5", "group": "AsH₃, which leaves", "length_ang": 4.314, "bond_order": 0.04, "charge": -0.38}, {"atoms": "In2–O1", "group": "OH", "length_ang": 2.079, "bond_order": 0.56, "charge": -1.02, "hydrogen_bonds_accepted": 0, "angle_from_the_leaving_atom": 138}, {"atoms": "In2–O3", "group": "OH", "length_ang": 2.08, "bond_order": 0.55, "charge": -1.02, "hydrogen_bonds_accepted": 0, "angle_from_the_leaving_atom": 83}, {"atoms": "In2–O4", "group": "OH", "length_ang": 2.196, "bond_order": 0.36, "charge": -0.85, "hydrogen_bonds_accepted": 1, "angle_from_the_leaving_atom": 43}, {"atoms": "In2–O6", "group": "OH", "length_ang": 2.099, "bond_order": 0.49, "charge": -0.96, "hydrogen_bonds_accepted": 1, "angle_from_the_leaving_atom": 62}, {"atoms": "In2–O7", "group": "OH₂", "length_ang": 2.389, "bond_order": 0.22, "charge": -0.75, "hydrogen_bonds_accepted": 0, "angle_from_the_leaving_atom": 136}], "other_changing_bonds": [{"atoms": "O4–H11", "length_ang": 1.281, "bond_order": 0.37}, {"atoms": "As5–H11", "length_ang": 1.797, "bond_order": 0.56}]}, {"point": "the products' complex", "molecules": "InH₄O₄⁻ + AsH₃ + 2 H₂O", "free_energy_at_25_C_kJ_per_mol": {"ωB97M-V": 0.7, "PBE0-D3(BJ)": 12.8, "r²SCAN-D4": 3.2, "LC-ωPBE-D3(BJ)": -2.5, "ωB97M-V in C-PCM": -9.3}, "energy_without_thermal_terms_by_ωB97M-V_kJ_per_mol": -49.7, "centre": "In2", "centre's_charge": 1.57, "centre's_neighbours": [{"atoms": "In2–As5", "group": "AsH₃, which leaves", "length_ang": 4.236, "bond_order": 0, "charge": 0.12}, {"atoms": "In2–O1", "group": "OH", "length_ang": 2.07, "bond_order": 0.58, "charge": -1.01, "hydrogen_bonds_accepted": 0}, {"atoms": "In2–O3", "group": "OH", "length_ang": 2.094, "bond_order": 0.5, "charge": -0.95, "hydrogen_bonds_accepted": 1}, {"atoms": "In2–O4", "group": "OH", "length_ang": 2.076, "bond_order": 0.56, "charge": -1.02, "hydrogen_bonds_accepted": 0}, {"atoms": "In2–O6", "group": "OH", "length_ang": 2.089, "bond_order": 0.52, "charge": -0.97, "hydrogen_bonds_accepted": 1}], "imaginary_modes_counted_as_real_per_cm": ["56i"]}], "barrier": {"at_25_C_kJ_per_mol": {"ωB97M-V": 111.7, "PBE0-D3(BJ)": 117.7, "r²SCAN-D4": 106.0, "LC-ωPBE-D3(BJ)": 109.3, "ωB97M-V in C-PCM": 110.0}, "range_over_the_methods_kJ_per_mol": 11.7, "that_range_as_percent_of_ωB97M-V's_barrier": 10, "by_ωB97M-V_it_runs": "from the reactants' complex to saddle 1", "its_parts_by_ωB97M-V_kJ_per_mol": {"energy_in_a_vacuum": 110.7, "the_continuum": 16.0, "zero_point_energy": -16.0, "thermal_enthalpy": -0.7, "minus_T_times_entropy": 1.7}, "the_same_rise_by_the_structures'_B3LYP-D4_kJ_per_mol": 130.3}, "rates": [{"celsius": 25, "barrier_by_ωB97M-V_kJ_per_mol": 111.7, "log10_of_the_rate_per_second_with_1_mol_per_L_of_etchant": {"ωB97M-V": -6.8, "PBE0-D3(BJ)": -7.8, "r²SCAN-D4": -5.8, "LC-ωPBE-D3(BJ)": -6.3, "ωB97M-V in C-PCM": -6.5}}, {"celsius": 80, "barrier_by_ωB97M-V_kJ_per_mol": 111.7, "log10_of_the_rate_per_second_with_1_mol_per_L_of_etchant": {"ωB97M-V": -3.7, "PBE0-D3(BJ)": -4.5, "r²SCAN-D4": -2.8, "LC-ωPBE-D3(BJ)": -3.3, "ωB97M-V in C-PCM": -3.4}}], "another_path": {"mechanism": "hydrolysis, in which the metal's uptake of water isn't counted as a step of its own", "points": ["the reactants' complex", {"point": "saddle 2", "what": "Between the two ends of its descents, H19 moves from O8 to As5.", "unstable_mode_per_cm": "168i", "that_mode_mostly_changes": ["O8–H19"], "free_energy_at_25_C_kJ_per_mol": {"ωB97M-V": 88.3, "PBE0-D3(BJ)": 85.2, "r²SCAN-D4": 81.9, "LC-ωPBE-D3(BJ)": 74.0, "ωB97M-V in C-PCM": 97.5}, "energy_without_thermal_terms_by_ωB97M-V_kJ_per_mol": 30.9, "centre": "In2", "centre's_charge": 1.44, "centre's_neighbours": [{"atoms": "In2–As5", "group": "AsH₃, which leaves", "length_ang": 2.624, "bond_order": 0.66, "charge": 0.23}, {"atoms": "In2–O1", "group": "OH", "length_ang": 2.074, "bond_order": 0.57, "charge": -1.01, "hydrogen_bonds_accepted": 0, "angle_from_the_leaving_atom": 117}, {"atoms": "In2–O3", "group": "OH", "length_ang": 2.094, "bond_order": 0.49, "charge": -0.94, "hydrogen_bonds_accepted": 2, "angle_from_the_leaving_atom": 103}, {"atoms": "In2–O6", "group": "OH", "length_ang": 2.078, "bond_order": 0.57, "charge": -1.01, "hydrogen_bonds_accepted": 0, "angle_from_the_leaving_atom": 115}], "other_changing_bonds": [{"atoms": "O8–H19", "length_ang": 1.759, "bond_order": 0.1}], "other_imaginary_modes_counted_as_real_per_cm": ["102i"]}, {"point": "intermediate 2", "what": "an intermediate with the bond whole, and no new group other than water on the metal", "molecules": "AsInH₇O₄⁻ + 2 H₂O", "free_energy_at_25_C_kJ_per_mol": {"ωB97M-V": 8.9, "PBE0-D3(BJ)": 21.1, "r²SCAN-D4": 9.7, "LC-ωPBE-D3(BJ)": 4.3, "ωB97M-V in C-PCM": -3.3}, "energy_without_thermal_terms_by_ωB97M-V_kJ_per_mol": -46.3, "centre": "In2", "centre's_charge": 1.48, "centre's_neighbours": [{"atoms": "In2–As5", "group": "AsH₃, which leaves", "length_ang": 3.074, "bond_order": 0.3, "charge": 0.22}, {"atoms": "In2–O1", "group": "OH", "length_ang": 2.089, "bond_order": 0.54, "charge": -1.02, "hydrogen_bonds_accepted": 0, "angle_from_the_leaving_atom": 84}, {"atoms": "In2–O3", "group": "OH", "length_ang": 2.099, "bond_order": 0.5, "charge": -0.97, "hydrogen_bonds_accepted": 1, "angle_from_the_leaving_atom": 80}, {"atoms": "In2–O4", "group": "OH", "length_ang": 2.107, "bond_order": 0.48, "charge": -0.96, "hydrogen_bonds_accepted": 1, "angle_from_the_leaving_atom": 81}, {"atoms": "In2–O6", "group": "OH", "length_ang": 2.116, "bond_order": 0.51, "charge": -1.04, "hydrogen_bonds_accepted": 0, "angle_from_the_leaving_atom": 176}]}, {"point": "saddle 3", "what": "Between the two ends of its descents, In2–As5 breaks.", "unstable_mode_per_cm": "8i", "that_mode_mostly_changes": ["In2–As5"], "free_energy_at_25_C_kJ_per_mol": {"ωB97M-V": 9.6, "PBE0-D3(BJ)": 22.7, "r²SCAN-D4": 11.9, "LC-ωPBE-D3(BJ)": 6.4, "ωB97M-V in C-PCM": -6.6}, "energy_without_thermal_terms_by_ωB97M-V_kJ_per_mol": -46.9, "centre": "In2", "centre's_charge": 1.51, "centre's_neighbours": [{"atoms": "In2–As5", "group": "AsH₃, which leaves", "length_ang": 3.301, "bond_order": 0.21, "charge": 0.19}, {"atoms": "In2–O1", "group": "OH", "length_ang": 2.094, "bond_order": 0.51, "charge": -0.96, "hydrogen_bonds_accepted": 1, "angle_from_the_leaving_atom": 77}, {"atoms": "In2–O3", "group": "OH", "length_ang": 2.101, "bond_order": 0.53, "charge": -1.03, "hydrogen_bonds_accepted": 0, "angle_from_the_leaving_atom": 177}, {"atoms": "In2–O4", "group": "OH", "length_ang": 2.077, "bond_order": 0.56, "charge": -1.02, "hydrogen_bonds_accepted": 0, "angle_from_the_leaving_atom": 80}, {"atoms": "In2–O6", "group": "OH", "length_ang": 2.098, "bond_order": 0.49, "charge": -0.95, "hydrogen_bonds_accepted": 1, "angle_from_the_leaving_atom": 77}]}, "the products' complex"], "barrier_at_25_C_kJ_per_mol": {"ωB97M-V": 132.5, "PBE0-D3(BJ)": 132.1, "r²SCAN-D4": 131.0, "LC-ωPBE-D3(BJ)": 116.6, "ωB97M-V in C-PCM": 171.0}}, "net_reaction": {"about": "That bond's reaction with the neutral reagent, between separate molecules in the continuum with no explicit water, each at 1 mol/L but for water, which is pure. Against eight measured equilibria, ωB97M-V's net reactions are 28 kJ/mol (109%) too favourable for the four in which HF replaces a borate's OH, and 6 (47%) off on average for the rest.", "smiles": "O + [OH][In]([OH])(<-[OH2])[AsH2] >> [AsH3] + [OH][In]([OH])([OH])<-[OH2]", "free_energy_at_25_C_kJ_per_mol": {"ωB97M-V": 39.3, "PBE0-D3(BJ)": 50.1, "r²SCAN-D4": 41.3, "LC-ωPBE-D3(BJ)": 35.0, "CCSD(T)": 39.5, "ωB97M-V in C-PCM": 41.1}, "energy_without_thermal_terms_by_ωB97M-V_kJ_per_mol": 62.0}, "other_saddles_or_held_points": {"about": "These are the structures' own B3LYP-D4 energies, with no thermal terms, above the reactants' complex. None is on the paths above.", "list": [{"between": ["the reactants' complex", "the products' complex"], "is_a_saddle": true, "energy_kJ_per_mol": 145.3, "changing_bonds_ang": ["In–O 2.15", "In–As 3.98", "O–H 1.23", "As–H 1.84"]}]}, "starts_in_the_search": 9234, "doubts": ["Some of these results are doubtful; see the notes after them."], "series": ["In(OH)₂(H₂O) bound to an element of group V, in which what changes is the group that leaves", "M(OH)₂(H₂O)–AsH₂, in which what changes is the element M", "In(OH)₂(H₂O)–AsH₂ with each etchant"], "structures_ang": {"the separate cluster": ["O -0.539 2.284 -0.703", "In -0.107 0.570 0.389", "O -0.529 -0.839 -1.438", "O -1.982 0.349 1.265", "As 2.180 -0.184 1.342", "H 0.273 2.638 -1.095", "H -0.407 -1.780 -1.226", "H -1.444 -0.767 -1.762", "H -1.946 -0.334 1.951", "H 2.767 -0.292 -0.064", "H 1.734 -1.646 1.341"], "the reactants' complex": ["O -1.577 -0.866 -0.484", "In 0.462 -0.774 -1.063", "O 0.956 1.266 -0.762", "O 0.117 -0.359 2.892", "As 1.060 -1.786 -3.389", "O -2.073 0.810 1.535", "O -0.544 2.950 0.588", "O 1.323 -1.466 0.739", "H -2.147 -0.746 -1.258", "H 1.268 1.655 -1.592", "H -0.679 0.061 2.496", "H 0.568 -0.789 2.116", "H 0.886 -3.214 -2.876", "H 2.554 -1.782 -3.072", "H -1.605 1.631 1.259", "H 0.021 3.322 1.280", "H 0.055 2.329 0.065", "H 1.298 -2.435 0.767", "H -1.944 0.192 0.759"], "held point 1": ["O -0.572 0.028 2.995", "In -0.123 0.951 1.224", "O 0.693 2.838 1.272", "O -1.751 0.653 -0.028", "As 1.637 1.467 -2.562", "O 1.480 -0.201 0.262", "O -2.041 -1.981 -0.303", "O 0.568 -2.677 -0.112", "H 0.065 0.297 3.675", "H 1.066 2.999 0.389", "H -1.519 0.999 -0.905", "H 1.186 -1.145 0.082", "H 1.724 2.806 -1.815", "H 0.104 1.546 -2.614", "H 1.611 0.242 -0.652", "H -1.973 -0.986 -0.194", "H -2.577 -2.283 0.446", "H 0.831 -3.059 -0.964", "H -0.407 -2.495 -0.197"], "intermediate 1": ["O 0.481 -0.463 -2.051", "In -0.872 -0.154 -0.513", "O -0.119 0.292 1.384", "O -1.054 2.109 -0.917", "As 2.052 2.968 -0.348", "O -2.906 -0.321 -0.818", "O 0.841 -2.029 2.165", "O -0.774 -2.425 0.061", "H -0.369 -2.959 -0.641", "H 0.521 1.016 1.263", "H -0.107 2.466 -0.763", "H -1.255 2.307 -1.848", "H 2.600 1.750 -1.105", "H 2.165 2.241 0.999", "H -3.168 -1.247 -0.708", "H 0.545 -1.083 1.987", "H 0.468 -2.263 3.028", "H -0.157 -2.483 0.843", "H 1.108 0.278 -2.017"], "saddle 1": ["O -0.013 2.652 1.338", "In 0.109 1.011 0.067", "O 1.212 1.078 -1.696", "O -1.818 1.272 -0.952", "As -2.583 -1.384 -2.305", "O -0.449 -0.868 0.818", "O 2.179 0.657 1.207", "O 1.834 -2.016 1.392", "H -0.862 3.094 1.190", "H 2.156 1.042 -1.483", "H -2.146 0.177 -1.529", "H -1.754 1.925 -1.670", "H -2.739 -2.166 -0.997", "H -1.139 -1.856 -2.488", "H -1.069 -1.267 0.185", "H 2.225 -0.320 1.385", "H 2.174 1.082 2.079", "H 1.787 -2.398 2.281", "H 0.896 -1.715 1.177"], "the products' complex": ["O -0.914 -2.311 1.609", "In -0.243 -0.443 1.026", "O 0.940 -0.454 -0.702", "O -1.836 0.878 0.855", "As -1.967 -2.492 -2.257", "O 0.987 0.338 2.522", "O 1.324 2.113 -1.269", "O 1.659 2.768 1.463", "H -1.261 -2.765 0.826", "H 0.466 -0.936 -1.398", "H -2.221 -1.418 -1.205", "H -1.493 1.741 0.577", "H -0.954 -3.225 -1.384", "H -0.890 -1.668 -2.957", "H 1.770 -0.224 2.631", "H 1.151 1.136 -1.117", "H 0.487 2.467 -1.605", "H 1.545 2.600 0.502", "H 1.450 1.894 1.884"], "saddle 2": ["O -1.610 2.924 -0.853", "In -0.835 1.536 0.479", "O -1.806 -0.261 0.016", "O -0.459 -1.201 -2.235", "As 1.698 0.915 0.182", "O -1.371 2.185 2.379", "O -0.264 -2.274 1.153", "O 1.553 -2.182 -0.794", "H -1.123 3.759 -0.777", "H -2.769 -0.183 0.094", "H 0.324 -1.617 -1.766", "H -1.018 -0.863 -1.498", "H 2.409 1.817 -0.783", "H 2.497 1.105 1.437", "H -0.880 1.676 3.042", "H 0.450 -2.319 0.450", "H -0.884 -1.590 0.809", "H 2.166 -2.890 -1.042", "H 1.925 -0.538 -0.291"], "intermediate 2": ["O -0.165 2.113 -2.311", "In -0.889 0.759 -0.895", "O -0.949 -1.289 -1.352", "O -0.665 1.302 1.129", "As 2.081 0.055 -0.526", "O -2.960 1.100 -1.159", "O 0.177 -0.651 2.703", "O -0.049 -2.701 0.782", "H 0.803 2.113 -2.280", "H -1.869 -1.530 -1.543", "H -0.391 -2.196 -0.004", "H -1.519 1.629 1.452", "H 2.667 -1.147 -1.241", "H 2.687 -0.252 0.830", "H -3.148 2.046 -1.076", "H 1.117 -0.475 2.854", "H -0.135 0.107 2.119", "H 0.051 -2.017 1.481", "H 3.155 1.035 -0.962"], "saddle 3": ["O -0.251 -1.994 -0.301", "In 0.829 -0.506 -1.303", "O 2.559 -1.478 -1.993", "O 0.133 0.103 -3.163", "As -1.937 1.046 -0.387", "O 1.552 1.011 -0.047", "O 0.662 1.077 2.442", "O -0.872 -1.277 2.243", "H 0.274 -2.809 -0.308", "H 3.014 -1.900 -1.249", "H -0.363 -0.445 2.367", "H -0.677 0.620 -3.039", "H -2.041 1.883 0.879", "H -2.627 2.076 -1.270", "H 0.069 1.841 2.487", "H 1.007 1.074 1.498", "H -3.205 0.253 -0.116", "H 2.521 0.983 -0.057", "H -0.647 -1.557 1.316"]}, "notes_on_the_results": {"doubts": ["For saddle 2: a further imaginary mode of 102i cm⁻¹ remained, though it was pushed along that mode and relaxed again.", "For saddle 3: the surface is so flat that the vibrations don't confirm it as a saddle."]}, "run_times": ["search by a learned potential (OrbMol-v2) plus a model of solvation, 6 runs (8 to 19 atoms): 68 to 1,100 s each on 16 vCPUs (AMD EPYC, Intel Xeon).", "convergence of saddles, with the descents to their ends, by B3LYP-D4 in C-PCM water, in PySCF, 8 runs (19 atoms): 342 to 566 s each on 8 vCPUs (AMD EPYC).", "relaxation of the lowest candidates by B3LYP-D4 in C-PCM water, in PySCF, 6 runs (19 atoms): 76 to 844 s each on 8 vCPUs (AMD EPYC, Intel Xeon).", "vibrations by B3LYP-D4 in C-PCM water, in PySCF, 10 runs (19 atoms): 306 to 436 s each on 16 vCPUs (AMD EPYC, Intel Xeon).", "def2-TZVPD single points in PySCF, in four functionals in SMD water, and in ωB97M-V also in C-PCM and a vacuum, 16 runs (3 to 19 atoms): 18 to 690 s each on 4 vCPUs (AMD EPYC, Intel Xeon).", "relaxation of the lowest candidates by B3LYP-D4 in C-PCM water, in PySCF, 5 runs (3 to 11 atoms): 17 to 184 s each on 4 vCPUs (AMD EPYC, Intel Xeon).", "vibrations by B3LYP-D4 in C-PCM water, in PySCF, 5 runs (3 to 11 atoms): 7 to 252 s each on 4 vCPUs (AMD EPYC).", "search by a learned potential (OrbMol-v2) plus a model of solvation, 3 runs (3 to 10 atoms): 10 to 211 s each on 4 vCPUs (AMD EPYC)."]}